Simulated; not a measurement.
{"formula": "RbBa2Nb3O10", "space_group": "P4/mmm", "property": "effective masses", "method": {"name": "r²SCAN without spin–orbit coupling or phonons, as the bare bands' conductivity masses, averaged over each edge's carriers at 300 K", "program": "The DFT code and BoltzTraP2 26.3.1", "known_error": "In our tests against HSE06 with spin–orbit coupling, r²SCAN's mean masses were 8% off for the electrons of 12 semiconductors and 13% off for the holes of nine, which were mostly too light."}, "notes": ["A carrier's mass is the harmonic mean over directions.", "The distance to the next band is the least at one k-point, among the states within 0.1 eV of the edge.", "Values are capped at 50 mₑ. A heavier mass is only rough, and the interpolation's noise can make it far too light.", "The remaining notes are on the crystal's structure and ground state.", "The gap in r²SCAN is typically 20 to 30% too narrow, by our tests."], "values": {"electron_mass_mₑ": 0.46, "electron_masses_by_direction_mₑ": {"in the ab plane": 0.3, "along c": "over 50"}, "electron_density_of_states_mass_mₑ": 0.88, "effective_density_of_conduction_states_at_300_K_per_cm3": 2.1e+19, "conduction_bottom_at": "Z", "distance_to_the_next_conduction_band_eV": 0.5, "hole_mass_mₑ": 2.1, "hole_masses_by_direction_mₑ": {"in the ab plane": 1.4, "along c": "over 50"}, "hole_density_of_states_mass_mₑ": 3.9, "effective_density_of_valence_states_at_300_K_per_cm3": 1.9e+20, "valence_top_at": "A", "distance_to_the_next_valence_band_eV": 0.0}, "structure": {"cell": {"a": 3.965, "c": 15.635}, "sites": [["Rb", "1a", 0, 0, 0], ["Ba", "2g", 0, 0, 0.3548], ["Nb", "1d", 0.5, 0.5, 0.5], ["Nb", "2h", 0.5, 0.5, 0.2058], ["O", "2e", 0, 0.5, 0.5], ["O", "2h", 0.5, 0.5, 0.0937], ["O", "2h", 0.5, 0.5, 0.3742], ["O", "4i", 0, 0.5, 0.2313]], "relaxed_in": "r²SCAN", "starting_structure": "a calculated one, made by putting other elements into a structure from the Materials Project or the Crystallography Open Database and relaxing it with the learned potential PET-OMat"}, "ground_state": {"method": "r²SCAN", "program": "dft", "energy_above_hull_meV_per_atom": 0, "magnetic_order": "none"}, "notes_on_the_results": {"notes": ["Electrons, whose edge lies at Z: 0.30 mₑ in the ab plane and over 100000 along c, with a harmonic mean of 0.46. Their density-of-states mass, with all bands and valleys, is 0.88 mₑ. At the edge's own wavevector, the next band lies 0.52 eV higher. Among the states within 0.1 eV of the edge, that vertical distance falls to about 0.50 eV.", "Holes, whose edge lies at A: 1.41 mₑ in the ab plane and over 8700 along c, with a harmonic mean of 2.12. Their density-of-states mass, with all bands and valleys, is 3.88 mₑ. Two bands meet at the edge, to within 5 meV."]}, "run_times": {"this_property": ["r²SCAN single point with band energies, 2 runs (16 atoms, 32 k-points): 8 s (bands at 2 k-points) and 14 s (bands at 40 k-points) on 4 vCPUs (Intel Xeon).", "r²SCAN single point with band energies, 5 runs (16 atoms, 32 k-points): from 9 s (bands at 144 k-points) to 21 s (bands at 320 k-points) on 16 vCPUs (Intel Xeon), summing to 74 s.", "BoltzTraP2, band interpolation and Boltzmann transport (16 atoms, 6 bands, 368 irreducible k-points): 13 s on 4 vCPUs (AMD EPYC).", "Together these used 22 vCPU-minutes."]}}